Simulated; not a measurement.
{"material": "amorphous C₇₂H₁₃N₈Si₇ at 3.075 g/cm³", "family": "covalent amorphous films", "design": {"base": "C", "second": "H", "second_percent": 13, "third": "N", "third_percent": 8, "fourth": "Si", "fourth_percent": 7, "packing": 99}, "nominal_atomic_percent": {"C": 72.0, "H": 13.0, "N": 8.0, "Si": 7.0}, "method": "Learned potentials (NEPs) cooled 6 melts of about 111 atoms (starting temperature 4000 K) at 8.8 to 35 K/ps, at the design's density. Of several coolings of each, the amorphous one of lowest energy was annealed by the learned potential PET-MAD. The amorphous ones were 6 from NEP89. r²SCAN+rVV10 then relaxed each glass's atoms at 0 K. Springs hindered gas molecules from forming while it was hot, and where there is Si they also hinder any O from bonding to C or H. The density is an input. So fast a quench leaves far more dangling bonds than a real film has, and the composition may really crystallise or unmix. VASP then calculated the cells in r²SCAN+rVV10 at one k-point, without spin. A cell counts as relaxed if no force is over 0.15 eV/Å. A learned potential proposes how the ions follow a strain or a field, and directions in which it slides are pinned. That can leave one cell's modulus a fifth too high. The moduli are Voigt's averages, an upper bound. Neighbours are counted within 0.4 Å of the sum of their covalent radii but not across four-membered rings, and their means are over the atoms other than hydrogen. The mean bond length averages each kind of bond's median, and leaves out bonds to hydrogen. The formation energy is from the elements' crystals and molecules, whose runs had their own cutoff and k-meshes, with no correction. The electrons' responses are plain r²SCAN's. The spectrum is of independent electrons on a finer mesh, with the empty bands raised by HSE06's shift. The index is at 633 nm, from ε∞ in a finite field, with that spectrum's dispersion. A defect's absorption can pull a cell's index below √ε∞.", "check_against_measurements": {"summary": "Against measurements on deposited films, at their measured densities, this method's mean error, and its root-mean-square error in a change, were: Young's modulus 15% high and 31% (9 cases, and 4 with no value); index 31% high and 76% (10 cases, and 7 with no value); dielectric constant κ 4% low and 23% (13 cases, and 1 with no value). Over amorphous materials of all sorts, they were 1% high and 2% for 50 bond lengths, and 1% high and 13% for 53 coordination numbers. The index did no better than predicting no change. No formation energy or thermal conductivity was compared.", "properties": {"Young's modulus": {"bar": "missed, with an error in a change of 31%, against a bar of 22% and 143% for predicting no change", "least_change_taken_as_resolved": "37%"}, "dielectric constant κ": {"bar": "missed, with an error in a change of 23%, against a bar of 15% and 40% for predicting no change", "least_change_taken_as_resolved": "27%"}, "mean bond length": {"bar": "missed, with an error in a change of 2.7% among films, against a bar of 2% and 22% for predicting no change", "least_change_taken_as_resolved": "4%"}, "mean coordination number": {"bar": "missed, with an error in a change of 13% (15% among films), against a bar of 10% and 69% for predicting no change", "least_change_taken_as_resolved": "17%"}}, "failed": {"refractive index": "an error in a change of 76%, against a bar of 3.5% and 18% for predicting no change"}}, "density_g_per_cm3": {"mean": 3.075, "standard_error": 0.0, "cells": 6}, "youngs_modulus_gpa": {"mean": 516.437, "standard_error": 7.398, "cells": 6}, "mean_coordination": {"mean": 3.707, "standard_error": 0.016, "cells": 6}, "mean_bond_length_angstrom": {"mean": 1.568, "standard_error": 0.003, "cells": 6}, "formation_energy_ev_per_atom": {"mean": 0.387, "standard_error": 0.018, "cells": 6}, "pressure_gpa": {"mean": 19.681, "standard_error": 1.356, "cells": 6}, "reuss_lower_bound_on_youngs_modulus_gpa": 498.184, "neighbours": {"C": {"C": {"number": 3.192, "median_distance_angstrom": 1.509}, "H": {"number": 0.162, "median_distance_angstrom": 1.085}, "N": {"number": 0.123, "median_distance_angstrom": 1.441}, "Si": {"number": 0.227, "median_distance_angstrom": 1.891}}, "H": {"C": {"number": 0.897, "median_distance_angstrom": 1.085}, "N": {"number": 0.08, "median_distance_angstrom": 1.014}, "Si": {"number": 0.034, "median_distance_angstrom": 1.527}}, "N": {"C": {"number": 1.113, "median_distance_angstrom": 1.441}, "H": {"number": 0.132, "median_distance_angstrom": 1.014}, "Si": {"number": 1.792, "median_distance_angstrom": 1.721}}, "Si": {"C": {"number": 2.319, "median_distance_angstrom": 1.891}, "H": {"number": 0.064, "median_distance_angstrom": 1.527}, "N": {"number": 2.021, "median_distance_angstrom": 1.721}, "Si": {"number": 0.085, "median_distance_angstrom": 2.576}}}, "notes_on_the_results": {"remarks": ["Cell 1 gave no response to a field. Its ε∞ was very uneven or far too large, as a level in the gap can make it, and is left out.", "Cell 2 gave no response to a field. Its gap in r²SCAN is under 0.25 eV, which is too narrow for a finite field.", "Cell 3 gave no response to a field. Its gap in r²SCAN is under 0.25 eV, which is too narrow for a finite field.", "Cell 4 gave no response to a field. The electrons didn't reach self-consistency.", "HSE06's highest filled and lowest empty levels at Γ, which may be a defect's, lie 0.72, 0.46, 0.33, 0.63 eV apart in the cells. It puts the six levels on each side of the gap 0.68 eV further apart, on average, than r²SCAN does."]}, "run_times": ["melt and quenches on learned NEPs in LAMMPS, and an anneal on PET-MAD-S 1.6, 6 runs (108 to 114 atoms): 4,875 to 5,199 s each on 4 vCPUs (AMD EPYC).", "r²SCAN+rVV10 relaxation in VASP, 6 runs (108 to 114 atoms): 290 to 505 s each on 16 vCPUs (AMD EPYC, Intel Xeon).", "r²SCAN response to a field in VASP (113 atoms): 1,395 s on 16 vCPUs (AMD EPYC).", "r²SCAN+rVV10 force constants in VASP (113 atoms): 813 s on 16 vCPUs (AMD EPYC).", "r²SCAN+rVV10 elastic constants in VASP, 6 runs (108 to 114 atoms): 522 to 824 s each on 16 vCPUs (AMD EPYC).", "HSE06 levels in VASP, 4 runs (108 to 114 atoms): 100 to 426 s each on 16 vCPUs (AMD EPYC).", "r²SCAN optical spectrum in VASP, 4 runs (108 to 114 atoms): 331 to 432 s each on 16 vCPUs (AMD EPYC).", "r²SCAN response to a field in VASP, with no result, 3 runs: 46 to 1,865 s each on 16 vCPUs (AMD EPYC)."]}